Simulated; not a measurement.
{"formula": "Sr3NiZn3", "space_group": "C2/m", "property": "orbital make-up of the electronic states", "method": {"name": "r²SCAN, with Löwdin's projections of the states", "program": "our DFT code", "known_error": "In our tests on 61 crystals, our DFT code and VASP agreed within 0.05 eV on a centre and 1 point on a share nine times in ten, but another choice of orbitals often changes a share by 10 to 60% of itself, and typically moves a centre by 0.1 eV, or by 0.3 for an early metal's d and 0.7 for a metal's p."}, "notes": ["Our DFT code projects the states on free atoms' orbitals, made orthogonal by Löwdin's method, and our own script averages over energy, so counts and shares are approximate.", "A shell's centre is the mean energy of the middle 80% of its filled states, over all its element's atoms, and its marks are the means around their 10% and 90% points. Its count includes its share of the bonds, so a formally empty shell has one too.", "In our tests against measurement (in arXiv:1505.05245 and arXiv:2007.11150), r²SCAN put the d states of Zn and Cd 1.6 to 3.2 eV too high.", "Energies are from the Fermi level, and states are counted down to −12 eV, or −17 for Zn 3d. A shell may have gaps between its marks, so its centre is a mean and needn't be a level. Weight in a distant band can pull a mark far out, and the centre too.", "Densities of states are of both spins, and are converged to about 5%, except beside narrow peaks and in dips. Those at the Fermi level are averaged over about 0.1 eV, so beside a steep edge they take in its tail.", "The empty d shell of Sr is projected on for the shares, and not for the counts.", "The d shell of Sr is wide enough to take in part of the neighbours' states, so its weight at the Fermi level can be too high."], "caution": "Some of these results are doubtful; see the notes after them.", "values": {"filled_shells": {"Ni 3d": {"electrons_per_atom": 9.2, "centre_eV": -1.46, "lower_mark_eV": -2.1, "upper_mark_eV": -0.9}, "Zn 3d": {"electrons_per_atom": 10.0, "centre_eV": -7.31, "lower_mark_eV": -7.5, "upper_mark_eV": -7.1}}, "states_at_the_fermi_level_per_eV_per_atom": 0.68, "mean_states_per_eV_per_atom_in_ranges_from_the_fermi_level": {"−1.5 to 0 eV": 0.96, "−0.3 to 0 eV": 0.65, "0 to 0.3 eV": 0.73, "0 to 1.5 eV": 0.78}, "shares_at_the_fermi_level_percent": {"Sr 4d": 48, "Ni 3d": 10, "the rest": 41}, "states_at_the_fermi_level_per_eV_per_atom_of_its_element": {"Sr 4d": 0.77, "Ni 3d": 0.48, "Zn 3d": 0.006}}, "structure": {"cell": {"a": 11.658, "b": 4.356, "c": 15.575, "beta": 108.66}, "sites": [["Sr", "4i", 0.0217, 0, 0.3909], ["Sr", "4i", 0.1071, 0, 0.9196], ["Sr", "4i", 0.2503, 0, 0.2426], ["Ni", "4i", 0.2748, 0, 0.6101], ["Zn", "4i", 0.3072, 0, 0.4613], ["Zn", "4i", 0.4058, 0, 0.9194], ["Zn", "4i", 0.4422, 0, 0.7569]], "relaxed_in": "r²SCAN", "starting_structure": "a calculated one from the Alexandria database"}, "ground_state": {"method": "r²SCAN", "program": "our DFT code", "energy_above_hull_meV_per_atom": 35, "magnetic_order": "none"}, "notes_on_the_results": {"notes": ["Within 1.5 eV of the Fermi level the density of states, per eV and atom and averaged over about 0.1 eV, is highest (2.49) at −1.35 eV. It stays above half of that from −1.63 to −1.18 eV, which reaches beyond those 1.5 eV. Within 1.5 eV of the Fermi level it is lowest (0.49) at −0.85 eV.", "The rest of the states lies in shells that aren't named, such as most elements' outer s, or in no orbital, as between the atoms. At the Fermi level it is so large that the named shells are a poor description. Most metals' empty p shells aren't projected on, so their neighbours' counts and shares take in part of that weight."]}, "run_times": {"this_property": ["Our DFT code, r²SCAN single point with density of states, 2 runs (14 atoms, 9×9×9 k-mesh, 16×16×16 k-mesh for the density of states): 4.3 to 4.6 min each on 16 vCPUs (AMD EPYC).", "Of these, the runs added for the analysis of the shells (methods run: r²SCAN) used 69 vCPU-minutes.", "Of these, the runs added for the analysis of the Fermi level (methods run: r²SCAN) used 74 vCPU-minutes.", "A calculation may also rest on runs that weren't added for it."]}}